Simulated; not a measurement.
{"formula": "LaIrSb", "space_group": "P-62m", "property": "Mössbauer parameters", "of": {"nucleus": "121Sb"}, "method": {"name": "r²SCAN", "program": "dft", "known_error": "In our tests its isomer shifts missed 16 measured ones by 0.5 mm/s on average, and its quadrupole couplings missed 83 measured ones of various elements, three of them Sb's, by 10% in the median."}, "notes": ["The parameters are for atoms at rest. Velocities are for the γ ray of 37.13 keV. The coupling is eQVzz, for the ground level's tabulated quadrupole moment Q of −543 mb (Stone, IAEA, INDC(NDS)-0833, 2021).", "The isomer shift is against InSb, from the density at the nucleus by a straight line that is fitted to the measured shifts of 16 sites. In our tests that line put InSb itself at +0.47 mm/s, and not at zero. How well it ranks similar crystals hasn't been tested.", "Spin–orbit coupling is left out, which can move the gradients at and beside Ir and Sb. In our tests it moved some heavy elements' by next to nothing, and Bi's in Bi₂Se₃ by over half."], "caution": "The crystal's structure or ground state is in some doubt; see the notes after the results.", "values": {"sites": {"Sb": {"isomer_shift_mm_per_s": 0.91, "quadrupole_coupling_mm_per_s": -5.54, "Vzz_1e21_V_per_m2": 12.6, "asymmetry": 0.22, "Vzz_axis": "at right angles to c"}}}, "structure": {"cell": {"a": 7.542, "c": 4.238}, "sites": [["La", "3f", 0.4068, 0, 0], ["Ir", "1a", 0, 0, 0], ["Ir", "2d", "1/3", "2/3", 0.5], ["Sb", "3g", 0.739, 0, 0.5]], "relaxed_in": "r²SCAN", "starting_structure": "a calculated one from the Open Quantum Materials Database"}, "ground_state": {"method": "r²SCAN", "program": "dft", "energy_above_hull_meV_per_atom": 108, "magnetic_order": "none"}, "notes_on_the_results": {"notes": ["By Löwdin's projections, Sb's valence shell holds 1.55 s and 3.42 p electrons, of which the p orbital along the axis of Vzz holds 1.06 electrons, and the two across it 1.18 each on average. These counts move charge from anions to cations, so they compare only between sites with like neighbours, and to about 0.03 electron. In our tests an imbalance of under 0.2 electron followed the gradient poorly. In a few test crystals an s electron was worth about −19 mm/s of shift, and a p electron +1.", "The remaining notes are on the crystal's structure and ground state.", "Another structure of this formula, one from the Materials Project in space group Pnma, lies 66 meV per atom below the crystal."]}, "run_times": {"this_property": ["r²SCAN single point with electric field gradients (9 atoms, 2,299 k-points): 21 s on 16 vCPUs (Intel Xeon).", "r²SCAN single point with electric field gradients (9 atoms, 1,215 k-points): 57 s on 4 vCPUs (Intel Xeon).", "r²SCAN single point (9 atoms, 588 k-points): 53 s on 4 vCPUs (Intel Xeon).", "Together these used 13 vCPU-minutes."]}}